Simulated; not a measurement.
{"title": "SiH₂ leaving (*Si)SiH₃, on Si(111), with one H on each top Si atom", "sort": "elimination of a divalent product", "process": "chemical etching, by neutral molecules or atoms in a vacuum, with no ions, light or solvent", "equation": "(*Si)SiH₃ → *SiH + SiH₂(g)", "notation": "A star marks an atom that is bound to the rest of the solid, a dot a dangling bond, and (g) one molecule or atom in the gas.", "surface": "Si(111), with one H on each top Si atom. In place of one H, a further Si atom with H, H and H was bound to the surface.", "series": [{"series": "A surface atom hands back one end group and leaves with two (the surface: Si(111), with one H on each top Si atom; the site: 1; the atom's bonds to the solid: 1; the added atom: Si; the group that moves: H)", "what_changes": "the atom's end groups", "here": "H₃"}], "method": {"slab": "The slab was cut from the bulk crystal, with 3 bilayers and an H-capped back. The lowest bilayer and its H are held. For this record DFT relaxed all but the 27 held atoms of the slab's 75 (Si₅₅H₂₀), in a periodic cell of 11.53 by 11.53 Å at 120° (1.15 nm²) that is 25 Å high.", "dft": "Plane-wave PAW DFT, with a cutoff of 510 eV (around which the plane waves fade out), a 2×2 mesh of k-points shifted from Γ by 0.5 and 0.5 of a step, Gaussian smearing of 0.01 eV and a dipole correction. Each gas is one molecule in a box, at the same cutoff. Structures were converged on r²SCAN+rVV10's own forces, to 0.03 eV/Å unless a doubt says otherwise, by our optimiser, in which a learned potential only chooses the next point. Each energy is then a single point with a search for lower electronic states, magnetic ones included. The values in HSE06-D3(BJ), rev-vdW-DF2, RPBE and ωB97M-V are such single points on r²SCAN+rVV10's structures, and not those methods' own minima or saddles. RPBE has no dispersion term, so can put a state that dispersion binds, as it does a large adsorbed molecule, far too high.", "search": "Paths were searched with the potential PET-MAD (PET-MAD-S 1.6, learned from r²SCAN without spin), with D3(BJ) added. From 3 choices of reacting atoms it relaxed 138 poses with the bonds half made, tried to climb from 27 of them to saddles, and drove the bonds from 10 other starts, and found 27 paths, repeats included. 2 of the lowest paths were then tried in DFT. The record gives the lowest, preferring those without side reactions. A lower path, or another reaction altogether, may exist. Beside those counts, a second search from 34 new starts, with another learned potential, offered DFT no further path. The lowest product was also sought by a second search, from new starts.", "clusters": "A value “on a cluster” is the slab's in ωB97M-V, plus the named method's less ωB97M-V's on H12Si5, which is cut from each structure around the reacting atoms, with H on its 9 cut bonds. A gas is its own cluster. Those runs are the DFT code's, all-electron and scalar-relativistic, with the functionals in x2c-TZVPPall with added diffuse functions, and with no counterpoise correction. CCSD(T) is on restricted Hartree–Fock orbitals, with a frozen core and frozen natural orbitals, in x2c-TZVPPall, and MP2 adds the step to x2c-QZVPPall with diffuse functions, without extrapolating. Whatever the cluster leaves out, such as most of a molecule's binding by dispersion, stays the hybrid's. As a test of the cut, the change from r²SCAN+rVV10 to ωB97M-V in the reaction energy differs by 0.07 eV between cluster and slab, or 2% of that value.", "zero_point_terms": "They are harmonic, from the vibrations of 8 atoms at and around the reacting bonds, with all the others held.", "warnings": "The optimiser's points go through the program's interface for dynamics, which can warn of a trajectory's energy whenever the search jumps to an unrelated structure. A real change of electronic state at a given structure shows against its single point, and is then listed as a doubt."}, "known_errors": ["Against seven measured activation energies of eliminations from silanes, halodisilanes and germanes in the gas, r²SCAN+rVV10 with zero-point terms was off by 0.18 eV on average (8%), and missed our mark on the changes between like reactions (0.28 eV off, or about 100% of their mean size). On those molecules ωB97M-V (7%) and CCSD(T) (5%) met our marks. Taking SiF₂, SiCl₂, GeCl₂ or GeBr₂ out of a whole dimer on a perfect (100) terrace needed about twice the energy that their measured desorption temperatures imply (2.1 eV or 93% more, for an assumed prefactor of 10¹⁴ per second), which missed our mark, so a real face probably loses them by another route.", "In a random 44 steps with a whole barrier, a harder search from another seed moved that by a mean 0.04 eV (3%), and lowered no highest saddle by over 0.05 eV, but in two it found only a barrier 0.3 or 0.5 eV (5 or 48%) higher. Of eight with a partial or stray path, it lowered one by 1.05 eV (75% of those barriers' mean). Of 11 with no barrier, it gave a saddle in one. ", "Energies are electronic ones, extrapolated to no smearing, with no zero-point, thermal or entropy terms and no spin–orbit coupling. They hold for this slab and coverage, and the slab's size wasn't varied for this case."], "doubts": ["Some of these results are doubtful; see the notes after them."], "reacting_bonds": {"mechanism_searched": "The reacting Si atom hands H to the Si atom below it, and leaves.", "site_and_mechanism": "directly", "bonds_to_form": ["Si46–H74"], "bonds_to_break": ["Si72–H74", "Si72–Si46"]}, "outcome": "No saddle was found. The atoms were dragged into the product's bonding, and fell out of it when they were let go. So as far as it was followed, the step needs only the rise to the products apart. The rest of the way to the gas wasn't calculated.", "values": [{"quantity": "rise with no saddle", "definition": "The energy of the products apart less that of the surface before the step. r²SCAN+rVV10 found no saddle on the way. The other methods didn't test for one.", "eV": {"r²SCAN+rVV10": 2.99, "CCSD(T) on a cluster": 2.76, "HSE06-D3(BJ)": 3.06, "rev-vdW-DF2": 2.77, "RPBE": 2.44, "ωB97M-V": 2.71}, "agreement": "The slab's 4 methods with dispersion span 0.35 eV, or 12% of r²SCAN+rVV10's value.", "zero_point_term_to_add_eV": {"r²SCAN+rVV10": -0.15}}, {"quantity": "reaction energy", "definition": "The energy of the products apart less that of the surface before the step. It's negative where the step releases energy. The surface after was relaxed from this path's end, and may not be in its lowest form.", "eV": {"r²SCAN+rVV10": 2.99, "CCSD(T) on a cluster": 2.76, "HSE06-D3(BJ)": 3.06, "rev-vdW-DF2": 2.77, "RPBE": 2.44, "ωB97M-V": 2.71}, "agreement": "The slab's 4 methods with dispersion agree on the sign, and span 0.35 eV, or 12% of r²SCAN+rVV10's value. RPBE, without dispersion, has the same sign as r²SCAN+rVV10.", "zero_point_term_to_add_eV": {"r²SCAN+rVV10": -0.15}}], "notes": ["A separate search over sites and conformers found no product of this equation alone that lies more than 0.05 eV below this path's."], "states": {"about": "All of these are r²SCAN+rVV10's, unless a key names another method. An atom's number is its place in the cell, and a bonded neighbour is any atom within about 1.3 times the sum of the covalent radii, which at a saddle can be a mere contact. Energies count from the surface before the step, with any arriving gas far away. Stiff vibrations are the harmonic ones above 1300 cm⁻¹, of the atoms around the reacting bonds alone. Bader's charges are left out where their basins were doubtful, and on a slab with covalent bonds between like atoms, where their signs can mislead. Löwdin's are on another scale, and are too positive by the electrons that their orbitals miss, as their mean shows. A slab's gap and edges are those of the whole thin slab at its k-points, surface states and underside included, so they aren't the material's own. Those points omit Γ, so they can overstate even the slab's gap, and serve only to compare states. Where a molecule has no bound empty level, its LUMO is a state of its box. The dipole is the whole cell's, and is positive where its positive end is on top.", "in_order": [{"state": "the surface before the step", "is": "a minimum", "energy_eV": 0.0, "lengths_Å": {"Si46–H74": 3.17, "Si72–H74": 1.49, "Si72–Si46": 2.34}, "stiff_vibrations_per_cm": [2201, 2212, 2213], "bonded_neighbours_Å": {"Si46": "Si72 2.34, Si37 2.35, Si45 2.35, Si43 2.35", "Si72": "H73 1.49, H74 1.49, H75 1.49, Si46 2.34", "H74": "Si72 1.49"}, "loewdin_charges_e": {"Si46": 0.01, "Si72": 0.4, "H74": -0.06, "mean of all atoms": 0.04}, "gap_eV": {"r²SCAN+rVV10": 1.42, "HSE06-D3(BJ)": 1.85}, "band_edges_from_the_vacuum_eV": {"r²SCAN+rVV10": {"highest_filled": -5.04, "lowest_empty": -3.62}, "HSE06-D3(BJ)": {"highest_filled": -5.28, "lowest_empty": -3.43}}, "dipole_e_Å": 0.0}, {"state": "the path's start", "is": "a minimum", "energy_eV": 0.0, "lengths_Å": {"Si46–H74": 3.18, "Si72–H74": 1.49, "Si72–Si46": 2.34}}, {"state": "the path's end", "is": "no minimum, but the point to which the atoms were dragged", "energy_eV": 2.86, "lengths_Å": {"Si46–H74": 1.51, "Si72–H74": 2.98, "Si72–Si46": 4.44}}, {"state": "the surface after the step", "is": "a minimum", "lengths_Å": {"Si46–H74": 1.5}, "stiff_vibrations_per_cm": [2145], "bonded_neighbours_Å": {"Si46": "H74 1.50, Si45 2.35, Si37 2.35, Si43 2.35", "H74": "Si46 1.50"}, "loewdin_charges_e": {"Si46": 0.15, "H74": -0.05, "mean of all atoms": 0.04}, "gap_eV": {"r²SCAN+rVV10": 1.42, "HSE06-D3(BJ)": 1.85}, "band_edges_from_the_vacuum_eV": {"r²SCAN+rVV10": {"highest_filled": -5.04, "lowest_empty": -3.62}, "HSE06-D3(BJ)": {"highest_filled": -5.27, "lowest_empty": -3.42}}, "dipole_e_Å": 0.0}, {"state": "the leaving gas", "is": "a molecule of SiH₂", "stiff_vibrations_per_cm": [2041, 2042], "bonded_neighbours_Å": {"Si72": "H75 1.52, H73 1.52"}, "loewdin_charges_e": {"Si72": 0.29, "mean of all atoms": 0.05}, "homo_lumo_gap_eV": {"r²SCAN+rVV10": 2.58, "HSE06-D3(BJ)": 3.01}}]}, "structures": {"about": "Positions in Å of the reacting groups and the atoms that hold them, with the vacuum along +z. The minima and saddles are r²SCAN+rVV10's. The slab is periodic in its plane, so two bonded atoms may be printed a cell apart.", "the path's start": "Si37 5.76 5.55 13.77; Si43 1.92 5.55 13.77; Si45 3.84 2.22 13.77; Si46 3.84 4.44 14.54; Si72 3.85 4.44 16.89; H73 3.58 5.82 17.40; H74 2.79 3.53 17.40; H75 5.16 3.99 17.40", "the surface after the step": "Si37 5.77 5.55 13.77; Si43 1.92 5.55 13.77; Si45 3.84 2.22 13.77; Si46 3.84 4.44 14.53; H74 3.84 4.44 16.02"}, "notes_on_the_results": {"doubts": ["The single point of the leaving gas has a force of 0.24 eV/Å, where the run that made its structure had 0.00."]}, "run_times": ["relaxations with the learned potential PET-MAD and D3(BJ) (75 atoms): 42 s on 8 vCPUs (AMD EPYC).", "r²SCAN+rVV10 relaxation, with the learned potential PET-MAD choosing the steps, 7 runs (72 to 75 atoms): 27 to 60 s each on 16 vCPUs (AMD EPYC, Intel Xeon, Intel Xeon 6975P-C).", "r²SCAN+rVV10 single point, with a search for lower electronic states, 9 runs (72 to 75 atoms): 43 to 235 s each on 16 vCPUs (AMD EPYC, Intel Xeon, Intel Xeon 6975P-C).", "search for the step's paths with the learned potential PET-MAD and D3(BJ) (75 atoms): 1,359 s on 16 vCPUs (AMD EPYC).", "starts for a second search with the learned potential PET-MAD and D3(BJ) (75 atoms): 151 s on 8 vCPUs (Intel Xeon).", "searches for saddles and their ends with a learned potential, and not DFT (75 atoms): 113 s on one shared H100.", "r²SCAN+rVV10 search for saddles and their ends in the DFT code, with the learned potential PET-MAD choosing the steps (75 atoms): 541 s on 16 vCPUs (AMD EPYC).", "search for the lowest product with the learned potential PET-MAD and D3(BJ) (75 atoms): 85 s on 16 vCPUs (AMD EPYC).", "first guesses at the step's saddles with the learned potential PET-MAD and D3(BJ) (75 atoms): 267 s on 16 vCPUs (AMD EPYC).", "relaxations with a learned potential, and not DFT (72 atoms): 4 s on one shared H100.", "checks of the proposed structures with the learned potential PET-MAD and D3(BJ) (75 atoms): 21 s on 8 vCPUs (AMD EPYC).", "r²SCAN+rVV10 relaxation of a molecule in the DFT code, with the learned potential PET-MAD choosing the steps (3 atoms): 53 s on 8 vCPUs (Intel Xeon).", "r²SCAN+rVV10 single point of a molecule in the DFT code, with a search for lower electronic states (3 atoms): 104 s on 8 vCPUs (AMD EPYC).", "rev-vdW-DF2 single point of a molecule in the DFT code, with a search for lower electronic states (3 atoms): 36 s on 8 vCPUs (AMD EPYC 9755).", "RPBE single point of a molecule in the DFT code, with a search for lower electronic states (3 atoms): 16 s on 8 vCPUs (AMD EPYC 9755).", "HSE06-D3(BJ) single point of a molecule in the DFT code, with a search for lower electronic states (3 atoms): 28 s on 8 vCPUs (AMD EPYC 9755).", "ωB97M-V single point of a molecule in the DFT code, with a search for lower electronic states (3 atoms): 76 s on 8 vCPUs (AMD EPYC 9755).", "rev-vdW-DF2 single point, with a search for lower electronic states, 2 runs (72 to 75 atoms): 40 s each on 16 vCPUs (AMD EPYC).", "RPBE single point, with a search for lower electronic states, 2 runs (72 to 75 atoms): 37 to 38 s each on 16 vCPUs (Intel Xeon).", "HSE06-D3(BJ) single point, with a search for lower electronic states, 2 runs (72 to 75 atoms): 334 to 369 s each on 16 vCPUs (AMD EPYC 9755, Intel Xeon).", "ωB97M-V single point, with a search for lower electronic states, 2 runs (72 to 75 atoms): 1,153 to 1,909 s each on 16 vCPUs (AMD EPYC 9755, Intel Xeon 6975P-C).", "r²SCAN+rVV10 force constants by finite differences in the DFT code, 2 runs (72 to 75 atoms): 182 to 579 s each on 16 vCPUs (AMD EPYC, AMD EPYC 9755).", "r²SCAN+rVV10 force constants by finite differences in the DFT code (3 atoms): 70 s on 8 vCPUs (AMD EPYC 9755).", "single points of a molecule or a capped cluster in HSE06-D3(BJ), ωB97M-V, r²SCAN+rVV10, in a triple-zeta basis, in the DFT code, 3 runs (3 to 17 atoms): 6 to 14 s each on 8 vCPUs (Intel Xeon).", "CCSD(T) of a molecule or a capped cluster in a triple-zeta basis, with MP2 in a quadruple-zeta one, in the DFT code, 3 runs (3 to 17 atoms): 5 to 142 s each on 8 vCPUs (AMD EPYC 9755, Intel Xeon)."]}